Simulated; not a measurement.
{"formula": "SrCoIrAs2", "space_group": "I-4m2", "property": "magnetic ground state among collinear orders", "method": {"name": "r²SCAN", "program": "dft", "known_error": "On metals of V to Ni other than oxides and halides in our tests, it told rightly whether a magnet has a net moment or is an antiferromagnet in 82 of 96, made strong magnets' net moments 14% too large on average, and gave moments to 13 of 22 that have no magnetic order. Its competing phases and elements may have used any of our builds. Put on one zero, their energies agreed within 0.13 meV per atom in nine of ten, but about one magnetic run in fifty ended in another state."}, "notes": ["The moments are spins alone, and a site's is that within a sphere whose radius is about 0.4 of its atom's shortest bond.", "The values with spin–orbit coupling rest on a further run, with no atom moved and the spins started along c. All the others leave it out.", "r²SCAN puts the magnetic metals Cr, Fe and Co too low in energy beside many of their compounds, so one that has been made can seem unstable, most of all where that element is among its competing phases.", "Plain r²SCAN's moments in the antiferromagnetic metals that we tested were about right where the measured ones are large, but 1 to 2 μB too high where those are about 2 μB or less. Plain r²SCAN also gives moments, small or large, to many metals that have no magnetic order."], "caution": "Some of these results are doubtful; see the notes after them.", "structure": {"cell": {"a": 4.084, "c": 11.694}, "sites": [["Sr", "2a", 0, 0, 0], ["Co", "2c", 0, 0.5, 0.25], ["Ir", "2d", 0, 0.5, 0.75], ["As", "4e", 0, 0, 0.3584]], "relaxed_in": "r²SCAN", "starting_structure": "a calculated one from the Alexandria database"}, "values": {"magnetic_order": "antiferromagnetic", "kind_of_order_is_decided_in_this_method": true, "net_moment_μB_per_formula_unit": 0.0, "site_moments_μB": {"Co": [1.39, -1.39]}, "with_spin_orbit": {"sizes_of_spin_moments_μB": {"Co": 1.37}}, "without_it_on_the_same_k_points": {"sizes_of_spin_moments_μB": {"Co": 1.39}}, "list_of_orders": [{"order": "the ground state's order (spins opposed in all of the Co–Co pairs at 4.06 Å and half at 6.54 Å)", "energy_meV_per_magnetic_atom": -65}, {"order": "parallel spins (1.0 μB on Co)", "energy_meV_per_magnetic_atom": 0}, {"order": "spins opposed in none of the Co–Co pairs at 4.06 Å and all at 6.54 Å (1.0 μB on Co)", "energy_meV_per_magnetic_atom": 7.4}, {"order": "spins opposed in half of the Co–Co pairs at 4.06 Å and half at 6.54 Å", "energy_meV_per_magnetic_atom": 43}]}, "ground_state": {"method": "r²SCAN", "program": "dft", "energy_above_hull_meV_per_atom": 50}, "notes_on_the_results": {"notes": ["By their coarse meshes of k-points, the list's energies can be several meV off.", "Spins are opposed in all of the Co–Co pairs at 4.08 Å and in none at 5.78 Å. The spins form alternating (110) layers, 2.9 Å apart.", "This is the lowest state found from five collinear starts. The list's distances and energies, per Co, are from rougher runs with fewer k-points, on the structure relaxed from parallel spins. With the two compared states relaxed and with the full k-points, this state lies 69 meV per Co below parallel spins. The list leaves out the state without moments, which lies at +153."]}}